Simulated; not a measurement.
{"material": "Ag₉In₄ with Zn on 14 of 36 Ag sites and Sn on 2 of 16 In sites", "family": "alloyed compounds of solder joints and wire bonds", "design": {"compound": "Ag9In4", "pad_additive": "Zn", "pad_percent": 40, "solder_additive": "Sn", "solder_percent": 10}, "formula": "Ag11Zn7In7Sn", "started_from": "a measured structure of the plain compound (Brandon et al., Acta Crystallographica B, 1977; Crystallography Open Database 2105384)", "space_group_of_that_start": "P-43m", "method": "r²SCAN, at 0 K, with the cell and atoms relaxed and without spin–orbit coupling", "check_against_measurements": {"summary": "For plain compounds the change of volume passed its check against diffraction, where differences between two missed by 1.6 percentage points (root mean square, 106 crystals), or 2.1 for those of Fe and Co (19). So did an additive's effect on it in alloys without Fe or Co, missing by 0.8 in 10 series. The heat was compared with calorimetry on 52 crystals, and on 11 additions, whose effects it missed by 3.7 kJ for each mole of atoms, against a bar of 2.5, and the energy above rivals is unchecked.", "properties": {"change of volume": {"bar": "missed, with an error in an additive's effect of 1.01 percentage points in alloys with Fe or Co, the only ones that missed, against a bar of 1 and 1.7 for predicting no change", "least_change_taken_as_resolved": "2.2 percentage points"}, "heat of reaction": {"bar": "missed, with an error in a change of 11 kJ for each mole of atoms, against a bar of 8 and 27 for predicting no change", "least_change_taken_as_resolved": "11.1 kJ/mol of atoms"}}}, "warnings": "The compound is in the lowest of the ordered structures that were tried, which isn't always the one that is known, and it may form only when hot or under pressure. Most measured compounds of Cu, Ni, Fe and Co give out more heat than is calculated, so a positive heat needn't mean that one doesn't form. The rivals are the elements and a list of binary compounds, calculated in the same way, with no solid solutions or ternary compounds. Phonons aren't tested.", "volume_change_on_forming_from_the_solid_elements_percent": -2.39, "heat_of_formation_kJ_per_mole_of_atoms": 1.95, "energy_above_its_rivals_kJ_per_mole_of_atoms": 5.93, "rivals_lowest_mixture_by_shares_of_the_atoms": {"Sn": 0.038, "Ag5Zn8": 0.437, "Ag9In4": 0.223, "AgIn2": 0.301}, "largest_move_of_an_atom_on_relaxing_angstrom": 1.02, "largest_strain_of_the_cells_shape_percent": 8.9, "passes_the_test_of_stability": false, "test_of_stability": "On relaxing, no atom moves by over 0.6 Å and the cell's shape strains by at most 12%. The crystal also lies at most 5 kJ for each mole of atoms above its rivals, or, if the compound without additives already lies above its own rivals, at most 5 kJ more than that.", "volume_cubic_angstrom_per_atom": 18.871, "density_g_per_cm3": 8.687, "structure_before_relaxing": {"cell_angstrom": [[9.8805, 0.0, 0.0], [0.0, 9.8805, 0.0], [0.0, 0.0, 9.8805]], "symbols": ["Zn", "Zn", "Zn", "Zn", "Ag", "Ag", "Ag", "Ag", "Ag", "Ag", "Ag", "Ag", "Ag", "Ag", "Ag", "Ag", "Ag", "Zn", "Ag", "Ag", "Ag", "Zn", "Ag", "Ag", "Zn", "Ag", "Zn", "Ag", "Zn", "Zn", "Zn", "Ag", "Ag", "Zn", "Zn", "Zn", "Sn", "In", "In", "In", "In", "In", "Sn", "In", "In", "In", "In", "In", "In", "In", "In", "In"], "fractional_positions": [[0.105, 0.105, 0.105], [0.105, 0.895, 0.895], [0.895, 0.895, 0.105], [0.895, 0.105, 0.895], [0.338, 0.338, 0.338], [0.338, 0.662, 0.662], [0.662, 0.662, 0.338], [0.662, 0.338, 0.662], [0.818, 0.818, 0.818], [0.818, 0.182, 0.182], [0.182, 0.182, 0.818], [0.182, 0.818, 0.182], [0.354, 0.0, 0.0], [0.0, 0.646, 0.0], [0.646, 0.0, 0.0], [0.0, 0.354, 0.0], [0.0, 0.0, 0.646], [0.0, 0.0, 0.354], [0.145, 0.5, 0.5], [0.5, 0.855, 0.5], [0.855, 0.5, 0.5], [0.5, 0.145, 0.5], [0.5, 0.5, 0.855], [0.5, 0.5, 0.145], [0.18, 0.18, 0.534], [0.18, 0.82, 0.466], [0.82, 0.82, 0.534], [0.82, 0.18, 0.466], [0.534, 0.18, 0.18], [0.466, 0.18, 0.82], [0.534, 0.82, 0.82], [0.466, 0.82, 0.18], [0.18, 0.534, 0.18], [0.82, 0.466, 0.18], [0.82, 0.534, 0.82], [0.18, 0.466, 0.82], [0.622, 0.622, 0.622], [0.622, 0.378, 0.378], [0.378, 0.378, 0.622], [0.378, 0.622, 0.378], [0.308, 0.308, 0.03], [0.308, 0.692, 0.97], [0.692, 0.692, 0.03], [0.692, 0.308, 0.97], [0.03, 0.308, 0.308], [0.97, 0.308, 0.692], [0.03, 0.692, 0.692], [0.97, 0.692, 0.308], [0.308, 0.03, 0.308], [0.692, 0.97, 0.308], [0.692, 0.03, 0.692], [0.308, 0.97, 0.692]]}, "structure_after_relaxing": {"cell_angstrom": [[10.3343, -0.0158, 0.6469], [-0.0195, 9.5613, 0.0021], [0.6422, 0.0066, 9.9713]], "symbols": ["Zn", "Zn", "Zn", "Zn", "Ag", "Ag", "Ag", "Ag", "Ag", "Ag", "Ag", "Ag", "Ag", "Ag", "Ag", "Ag", "Ag", "Zn", "Ag", "Ag", "Ag", "Zn", "Ag", "Ag", "Zn", "Ag", "Zn", "Ag", "Zn", "Zn", "Zn", "Ag", "Ag", "Zn", "Zn", "Zn", "Sn", "In", "In", "In", "In", "In", "Sn", "In", "In", "In", "In", "In", "In", "In", "In", "In"], "fractional_positions": [[0.07185, 0.10691, 0.09175], [0.0854, 0.91036, 0.90172], [0.88988, 0.91393, 0.1191], [0.89319, 0.09747, 0.91167], [0.34087, 0.32496, 0.32958], [0.32522, 0.65366, 0.64815], [0.7097, 0.66087, 0.3845], [0.63093, 0.31853, 0.6481], [0.83763, 0.82592, 0.85265], [0.79346, 0.18301, 0.16504], [0.15781, 0.18029, 0.80737], [0.15046, 0.85812, 0.16652], [0.32921, 0.01056, -0.03089], [0.00189, 0.65156, 0.04953], [0.62427, -0.00965, -3e-05], [-0.00953, 0.35368, 0.00147], [-0.00771, 0.003, 0.6442], [0.01669, 0.0139, 0.36008], [0.14595, 0.49017, 0.50041], [0.54414, 0.84137, 0.554], [0.85822, 0.4472, 0.48434], [0.51218, 0.11598, 0.50539], [0.46114, 0.49083, 0.82846], [0.48153, 0.49204, 0.10895], [0.19269, 0.14209, 0.50565], [0.21119, 0.83305, 0.44845], [0.81755, 0.87501, 0.50193], [0.79792, 0.15182, 0.4544], [0.52541, 0.2131, 0.13657], [0.49281, 0.20557, 0.86843], [0.51352, 0.80077, 0.83958], [0.4353, 0.78763, 0.12457], [0.22009, 0.56962, 0.21364], [0.8488, 0.47102, 0.21008], [0.88973, 0.54916, 0.84432], [0.14652, 0.47189, 0.79608], [0.69085, 0.62382, 0.68701], [0.61962, 0.36545, 0.35611], [0.35381, 0.33971, 0.62123], [0.4317, 0.62739, 0.37686], [0.27135, 0.3212, 0.03017], [0.26804, 0.68998, 0.93681], [0.70307, 0.6855, 0.0872], [0.70717, 0.35675, 0.947], [0.05673, 0.30373, 0.30329], [0.93624, 0.29387, 0.69046], [0.05038, 0.71621, 0.67378], [0.98703, 0.69106, 0.35211], [0.34096, 0.03392, 0.2679], [0.64103, 0.94937, 0.28859], [0.69163, 0.03623, 0.72034], [0.3143, 0.96026, 0.68543]]}, "additives_sites": "One ordered arrangement, the lowest that the learned potential PET-MAD found on relaxing candidates. It also gave the starting volume.", "run_times": ["search of arrangements with the learned potential PET-MAD (52 atoms): 1,030 s on 16 vCPUs (Intel Xeon).", "r²SCAN relaxation of the cell (52 atoms): 4,862 s on 16 vCPUs (AMD EPYC).", "r²SCAN relaxation of the cell (52 atoms): 5,096 s on 60 vCPUs (AMD EPYC).", "r²SCAN bands in the DFT code (52 atoms): 334 s on 60 vCPUs (AMD EPYC)."]}